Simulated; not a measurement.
{"formula": "Al2O3", "space_group": "R-3c", "property": "point defect", "of": {"defect": "Rh on Al's site"}, "method": {"name": "r²SCAN supercell at one k-point, searched from several starting structures in PBEsol, corrected for its size, and set against HSE06's band edges, with the energies of the states that are stable or nearly so from a larger supercell of 190 atoms", "program": "VASP 6.6.1, with our DFT code for the band edges and the permittivity, and pydefect 0.10.1 for the correction", "known_error": "Twenty-nine levels of Ti to Cu, nearly all in tetrahedral semiconductors, were 0.2 eV from measured ones on average, but both in gaps of over 3.5 eV were 0.8 too high; formation energies were 0.5 eV off for Schottky and Frenkel pairs, nearly all in halides, and a like calculation of neutral oxygen vacancies was 0.8 eV off; those tests had no larger supercell and no 4d or 5d guest."}, "notes": ["Charges from +4 to −4 were calculated, in a supercell of 80 atoms whose images lie 9.5 Å apart. There, at one mean-value k-point, away from Γ, VASP relaxed 50 defect structures with PBEsol, and then, with r²SCAN, the best at each charge that the defect held. A relaxation stops, often at its first step in the second functional, once it is predicted to gain under 4 meV more in the first or 8 meV in the second, and that gain is counted. One that runs out of steps may have up to 50 meV left. The size correction (after Kumagai and Oba) uses a static permittivity of 9.3 to 11.3 by axis.", "The remaining notes are on the crystal's structure and ground state.", "The gap in r²SCAN is typically 20 to 30% too narrow, by our tests."], "caution": "Some of these results are doubtful; see the notes after them.", "values": {"host_band_gap_eV": 8.09, "stable_charges": [3, 2, 1, 0, -1, -2, -4], "further_charges_may_be_stable": true, "transition_levels": [{"charges": "+3/+2", "above_valence_band_eV": 0.23, "below_conduction_band_eV": 7.86}, {"charges": "+2/+1", "above_valence_band_eV": 0.85, "below_conduction_band_eV": 7.25}, {"charges": "+1/0", "above_valence_band_eV": 1.95, "below_conduction_band_eV": 6.15}, {"charges": "0/-1", "above_valence_band_eV": 5.58, "below_conduction_band_eV": 2.51}, {"charges": "-1/-2", "above_valence_band_eV": 6.34, "below_conduction_band_eV": 1.75}, {"charges": "-2/-4", "above_valence_band_eV": 7.8, "below_conduction_band_eV": 0.29}], "formation_energy_with_fermi_level_at_valence_band_top_eV": {"+4": -1.26, "+3": -2.22, "+2": -1.99, "+1": -1.14, "0": 0.81, "-1": 6.39, "-2": 12.73, "-3": 20.88, "-4": 28.34}, "formation_energy_with_fermi_level_in_mid_gap_eV": 0.81, "growth_for_these_energies": {"favours_the_defect": "most", "chemical_potentials_from_elements_at_0_K_eV": {"Rh": 0.0, "Al": -5.94}, "in_equilibrium_with": ["solid AlRhO₃ from our own calculations"]}, "unpaired_electrons": {"+3": 3, "+2": 2, "+1": 1, "0": 0, "-1": 1, "-2": 2, "-4": 0}, "capture_of_a_carrier": {"charge_before": -1, "captures": "hole", "zero_phonon_line_eV": 5.58, "relaxation_energy_eV": 1.5, "mean_phonon_energy_meV": 77, "huang_rhys_factor": 19.4, "classical_barrier_to_nonradiative_capture_eV": 2.78, "emission_peak_if_radiative_eV": 4.08, "emission_width_at_300_K_eV": 0.84}}, "structure": {"cell": {"a": 4.759, "c": 12.995}, "sites": [["Al", "12c", 0, 0, 0.1481], ["O", "18e", 0.3064, 0, 0.25]], "relaxed_in": "r²SCAN", "starting_structure": "a measured one from the Crystallography Open Database"}, "ground_state": {"method": "r²SCAN", "program": "our DFT code", "energy_above_hull_meV_per_atom": 0, "magnetic_order": "none"}, "notes_on_the_results": {"notes": ["Aligned by the mean electrostatic potential, HSE06's valence-band top lies 0.89 eV below r²SCAN's, and its conduction-band bottom 0.05 eV above r²SCAN's, whose gap is 7.16 eV with the supercell's settings. Unless it is said below, a deep level stays put while those edges move, so its depth changes by that edge's shift.", "With r²SCAN, VASP also relaxed the states that are stable or nearly so in a larger supercell, of 190 atoms whose images lie 12.7 Å apart, and corrected them likewise. That changed their energies by −0.06 eV at +3, +0.01 eV at +2, 0.00 eV at +1, −0.02 eV at 0, −0.08 eV at −1, −0.26 eV at −2, −0.40 eV at −3 and −0.22 eV at −4. The results include those changes, while the structures, the relaxation that follows a capture and any other state's energy are the first cell's. Counting from the valence-band top, the first cell alone gave (+3/+2) at 0.17 eV; (+2/+1) at 0.85 eV; (+1/0) at 1.97 eV; (0/−1) at 5.64 eV; (−1/−2) at 6.52 eV; (−2/−4) at 7.78 eV. A still larger cell might move (−1/−2) by up to as much again, either way.", "The level (−2/−4) takes more than one electron at once (negative U), and there the charge −3 lies 0.35 eV higher.", "At a charge of 0, it has 6 O at 2.02 Å, where Al had 6 O at 1.86 to 1.97 Å. At a charge of −1, with one unpaired electron and 80% of the atoms' spin on one Rh, it has 6 O at 2.03 to 2.23 Å, where Al had 6 O at 1.86 to 1.97 Å. At a charge of +1, with one unpaired electron and 72% of the atoms' spin on one Rh, it has 6 O at 1.95 to 2.01 Å, where Al had 6 O at 1.86 to 1.97 Å. At a charge of +2, with two unpaired electrons and 58% of the atoms' spin on one Rh, it has 6 O at 1.92 to 1.98 Å, where Al had 6 O at 1.86 to 1.97 Å. At a charge of −2, with two unpaired electrons and 83% of the atoms' spin on one Rh, it has 6 O at 2.13 to 2.27 Å, where Al had 6 O at 1.86 to 1.97 Å.", "At a charge of −1 the defect can capture a hole from the valence-band top, which frees 5.58 eV. The atoms then move, by 1.4 amu^½ Å in mass-weighted distance, and give 1.50 eV to phonons, so the emission peaks at 4.08 eV. Of that relaxation, 0.49 eV is the correction for the cell's size, mostly for the ions' polarisation beyond it. The motion and its forces are only those within the cell. By the forces that set off that motion, the phonons' mean energy is 77 meV, and so the Huang–Rhys factor is 19. That makes the band 0.80 eV wide at half its height in the cold, and 0.84 eV at 300 K. The two states' parabolas cross 2.8 eV up, which is the classical barrier to capture without light. Any error in HSE06's gap passes into these energies. Stiff modes rule the phonons' mean energy, so the Huang–Rhys factor is a lower bound. This isn't the light of a transition within Rh's own d or f shells, which wasn't calculated. The hole is taken from its band's edge, though by this method it first traps itself in this crystal, by 0.81 eV, which would lower the zero-phonon line by as much. In our tests in GaN, this method's emission peaks were 0.15 to 0.9 eV too low.", "At a charge of +2 at least one starting structure didn't settle, or rearranged the whole cell, and is left out. Where Rh has a partly filled d or f shell, its levels are less sure, since r²SCAN misplaces such a shell. At a charge of +4 a state with four unpaired electrons lay lowest in PBEsol, but had some of its charge in a band. So the one that was kept, with no unpaired electrons, may be an excited state, and that charge more stable than it seems. That near the valence-band top, and at so high a charge, (+3/+2) may not lie in the gap at all, given the error of the correction for the cell's size. That near the conduction-band bottom, and at so high a charge, (−2/−4) may not lie in the gap at all, given the error of the correction for the cell's size.", "O₂ is taken as no richer than at 1000 K and 1 bar, and all else is at 0 K. With the Fermi level less than 1.14 eV above the valence-band top, or less than 1.73 eV below the conduction-band bottom, its energy is below zero, so it would form until it had pushed the Fermi level back.", "At a charge of +4, where it isn't stable, the last carriers may be the band's own, which only so small a cell holds near the defect. The size correction reaches 3.4 eV in the first supercell, so the energy at a charge of +4, +3, −3 and −4 is less sure. The level (+3/+2) lies inside r²SCAN's own valence band, and would leave the gap if it moved with that edge to HSE06's. The level (+2/+1) lies inside r²SCAN's own valence band, and would leave the gap if it moved with that edge to HSE06's. By this method, the last hole at a charge of +3 and +2 is bound hardly more deeply, if at all, than one that traps itself in the perfect crystal, which gains 0.81 eV with its self-interaction avoided. So it may belong or pass to the host, and those charges may not be stable. Its structure at a charge of +3 and −4 isn't described here, and may differ by bonds that are broken or made. Each charge's spin was chosen at a k-point that splits degenerate levels, and in PBEsol unless another came close there, so a higher one may be the true one. An electron that might trap itself beside it wasn't sought. Only the nearest neighbours are listed, so longer bonds may be left out. HSE06 often makes so wide a gap too narrow, by a few tenths of an eV or, in the widest, by over 2 eV, so levels may lie further from one edge or both than is given, and one just inside the true gap may be missed. The edges' error also passes into the formation energies of charged states, and of those with a shallow or localised carrier.", "The functionals r²SCAN, HSE06 and DD-RSH-CAM agree that this defect can turn positive (a donor level) or negative (an acceptor level), but not on its charges: in r²SCAN it is stable at a charge of +3, +2, +1, 0, −1, −2 and −4; in HSE06 at +2, +1, 0, −1, −2 and −4; in DD-RSH-CAM at +4, +3, +2, +1, 0, −1, −2 and −4. A level counts here however deep it is, and needn't dope the crystal. Further charges may be stable in r²SCAN and DD-RSH-CAM. Of the levels that can be compared, (+2/+1) differs most: r²SCAN, HSE06 and DD-RSH-CAM put it 11%, 4% and 10% of the way up their gaps, and differ by 7% of the gap. These results aren't independent: each hybrid starts from r²SCAN's structures and spins and tries no other charge, and r²SCAN takes HSE06's band edges.", "Across a series of dopants on Al's site in this crystal, r²SCAN, HSE06 and DD-RSH-CAM agree on the trend of the levels that all three give as values. Among 5 dopants, 13 pairs of those levels have the same charges and lie at least 5% of the gap apart in some functional, and all three put 13 of these pairs in the same order. That leaves out any level that one of them doesn't settle, on which they may agree less. On whether a dopant can turn positive, negative, both or neither anywhere in the gap, they agree for 6 of the 6 whose stable charges all three give."]}, "run_times": {"this_property": ["Our DFT code, r²SCAN single point (10 atoms, 100 k-points): 6 s on 4 vCPUs (Intel Xeon).", "Our DFT code, HSE06 single point with band energies (10 atoms, 4×4×4 k-mesh, bands at 1 k-point): 9 s on 16 vCPUs (AMD EPYC).", "Our DFT code, r²SCAN single point with band energies (10 atoms, 6×6×6 k-mesh, bands at 4 k-points): 5 s on 4 vCPUs (Intel Xeon).", "Our DFT code, r²SCAN DFPT Γ-point phonons, permittivity and Born charges with their ground state (10 atoms, 100 k-points, further k-points of its own for the field's response): 9 s on 16 vCPUs (AMD EPYC).", "pydefect, finite-size charge corrections, 63 runs: 2 to 3 s each on 4 vCPUs (Intel Xeon), summing to 2.2 min.", "Its runs, timed or not, include those on the perfect crystal, and any on an element, but not those behind its hull of competing phases."]}}